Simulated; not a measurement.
{"formula": "ThH2Cl2", "space_group": "R-3m", "property": "Bader charges", "method": {"name": "r²SCAN+rVV10, with Bader's analysis of the density", "program": "our DFT code", "known_error": "In our tests on over 100 crystals, our DFT code's and VASP's mean charges of an element differed by 0.01 e in the median, and by about 0.3 e at most, in perchlorates, where our DFT code's match a calculation with all the electrons."}, "notes": ["A Bader charge is not an oxidation state: in a salt it's usually smaller, and in an alloy it also counts how the atoms share the space.", "Our own script averages the atoms' charges, and gives any maximum of the density on a bond between two like atoms of a non-metal or metalloid to those atoms.", "The values leave out spin–orbit coupling.", "The remaining notes are on the crystal's structure and ground state.", "The gap in r²SCAN+rVV10 is typically 20 to 30% too narrow, by our tests.", "With spin–orbit coupling a gap in r²SCAN+rVV10 is usually too narrow, so it needn't be nearer the real one than the gap without."], "values": {"mean_charges_e": {"Th": 2.42, "H": -0.56, "Cl": -0.66}, "mean_basin_volumes_Å3": {"Th": 18.6, "H": 5.8, "Cl": 29.7}}, "structure": {"cell": {"a": 3.799, "c": 22.955}, "sites": [["Th", "3a", 0, 0, 0], ["H", "6c", 0, 0, 0.3122], ["Cl", "6c", 0, 0, 0.4223]], "relaxed_in": "r²SCAN+rVV10", "starting_structure": "a calculated one from the Alexandria database"}, "ground_state": {"method": "r²SCAN+rVV10", "program": "our DFT code", "energy_above_hull_meV_per_atom": 19, "magnetic_order": "none"}, "notes_on_the_results": {"notes": ["The basins leave out 6% of the cell, where the density is under 0.001 electrons per bohr³."]}, "run_times": {"this_property": ["Our DFT code, r²SCAN+rVV10 single point with Bader charges (5 atoms, 400 k-points): 4 s on 4 vCPUs (AMD EPYC)."]}}